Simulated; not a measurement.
{"formula": "Y2PdIn8", "space_group": "P4/mmm", "property": "optical response and colour of a metal", "method": {"name": "r²SCAN", "program": "dft", "known_error": "In our tests on 21 metals, its reflectance near 633 nm missed the measured one by 4 percentage points in the median, but by 19 to 28 in copper, TiN and AuAl₂, and in an earlier test by 38 in VN."}, "notes": ["The spectrum is that of independent particles, without local fields or spin–orbit coupling. The free electrons' damping isn't calculated, but taken as 0.1 eV. The transitions between bands are smeared by 0.1 eV, and their lifetimes, which would smooth peaks and dips, are left out.", "A reflectance is a flat surface's at normal incidence, and the colour is that of its mirror reflection in daylight. They and ε are means over polarisations. The film is free-standing and has that mean ε, and the sunlight is AM1.5G. The sphere is far smaller than the wavelength, and a value for a range is a mean over photon energy.", "The lowest plasmon is taken as the first energy at which ε₁ rises through zero with an ε₂ under 2, or under 5 if that zero is sharp. The strongest peak of energy loss can lie far higher. Over 8 eV ε₁ often grazes zero, so the plasmon can be many eV wide, and another zero could have counted. Its energy hasn't been tested against measurement."], "values": {"unscreened_plasma_energy_of_free_electrons_eV": 5.06, "least_unscreened_plasma_energy_over_polarisations_eV": 3.71, "polarisation_of_plasmon_and_onset": "across c", "lowest_plasmon_eV": 11.93, "interband_onset_eV": null, "reflectance_percent": {"450 nm": 67, "550 nm": 67, "633 nm": 67, "650 nm": 67}, "permittivity_at_633_nm": {"ε1": -10, "ε2": 28}, "interband_ε2": {"0.5 eV": 67, "0.75 eV": 53, "1 eV": 42, "1.25 eV": 37, "1.5 eV": 33, "2 eV": 28, "3 eV": 12, "5 eV": 6.2}, "plasmonic_quality_−ε1/ε2_at_633_nm": 0.37, "colour_CIELAB": {"L*": 86, "a*": -1, "b*": 1, "C*": 1}, "sunlight_absorbed_by_an_opaque_piece_percent": 31, "daylight_through_a_10_nm_film_percent": 16, "width_of_hyperbolic_range_eV": 0.0, "absorption_of_a_small_sphere_in_water_um2_per_um3": {"400 to 700 nm": 13, "700 to 1350 nm": 3.8}, "mean_interband_ε2_from_800_to_2500_nm": 44}, "structure": {"cell": {"a": 4.663, "c": 12.032}, "sites": [["Y", "2g", 0, 0, 0.3122], ["Pd", "1a", 0, 0, 0], ["In", "2e", 0, 0.5, 0.5], ["In", "2h", 0.5, 0.5, 0.3082], ["In", "4i", 0, 0.5, 0.1258]], "relaxed_in": "r²SCAN", "starting_structure": "a calculated one from the Open Quantum Materials Database"}, "ground_state": {"method": "r²SCAN", "program": "dft", "energy_above_hull_meV_per_atom": 2, "magnetic_order": "none"}, "notes_on_the_results": {"notes": ["The free electrons' plasma energy is 5.06 eV (5.6 across c and 3.7 along c). The plasmon is given for light polarised across c, where the crystal conducts best. With the transitions between bands, the lowest plasmon lies at 11.93 eV, where that polarisation's ε₁ rises through zero and ε₂, with the free electrons' part, is 0.34.", "For light polarised across c, the ε₂ of the transitions between bands is already over 1 at 0.3 eV, the lowest energy that is looked at, so no onset is given. A clear window, in which it stays under 1 just above the plasmon, is looked for only where the plasmon lies under 5 eV.", "The absorption of a small sphere of it in water has no strong, clear peak between 0.5 and 5 eV, but rises to 82 μm² per μm³ by 5 eV. The sphere's plasmon needs ε₁ near −3.5 and a small ε₂.", "From 0.62 eV to 0.77 eV, ε₁ is negative for one polarisation and positive for another, and that is the widest of several such stretches. But to count as hyperbolic it has to be larger in size than ε₂ in both, and no such range is 0.05 eV wide. Within that stretch it comes nearest at 0.68 eV, where ε is −59 + 55i across c and 5.2 + 73i along c."]}, "run_times": {"this_property": ["r²SCAN single point with independent-particle optics (11 atoms, 256 k-points, 128-point k-mesh for the optics, 163 bands, k·p interpolation between the k-points): 2.4 min on 4 vCPUs (AMD EPYC)."]}}